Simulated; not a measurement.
{"formula": "HfTcRuSb", "space_group": "F-43m", "property": "band gap", "method": {"name": "HSE06, without phonons or spin–orbit coupling, but for the values that name the coupling", "program": "dft", "known_error": "In our tests on 13 compounds of Ru, Rh or Os without moments, to which it gave under 2.3 eV, HSE06's gap was always wider than the measured one, by 0.35 eV on average."}, "notes": ["The change that spin–orbit coupling makes to the gap is from HSE06 made self-consistent with it."], "caution": "Some of these results are doubtful; see the notes after them.", "values": {"band_gap_eV": 0.23, "gap_type": "direct", "valence_top_at": "Γ", "conduction_bottom_at": "Γ", "least_direct_gap_eV": 0.23, "band_gap_with_spin_orbit_eV": 0.21, "least_direct_gap_with_spin_orbit_eV": 0.21}, "structure": {"cell": {"a": 6.416}, "sites": [["Hf", "4a", 0, 0, 0], ["Tc", "4c", 0.25, 0.25, 0.25], ["Ru", "4d", 0.75, 0.75, 0.75], ["Sb", "4b", 0.5, 0.5, 0.5]], "relaxed_in": "r²SCAN", "starting_structure": "a calculated one from the Open Quantum Materials Database"}, "ground_state": {"method": "r²SCAN", "program": "dft", "energy_above_hull_meV_per_atom": 0, "band_gap_eV": 0.0, "band_gap_with_spin_orbit_eV": 0.0, "magnetic_order": "none"}, "notes_on_the_results": {"notes": ["In so narrow a gap the coupling may have inverted the bands, which this calculation doesn't check.", "The remaining notes are on the crystal's structure and ground state.", "The ground state's bands, in r²SCAN, touch or overlap only slightly, and that functional can close a real gap."]}, "run_times": {"this_property": ["HSE06 single point with band energies, 3 runs (4 atoms, 6×6×6 k-mesh): from 9 s (bands at 1 k-point) to 41 s (bands at 2 k-points) on 16 vCPUs (Intel Xeon), summing to 64 s.", "HSE06+SOC single point with band energies, 3 runs (4 atoms, 6×6×6 k-mesh): from 63 s to 3.0 min (both of those: bands at 2 k-points) on 16 vCPUs, summing to 5.9 min.", "Together these used 1.9 vCPU-hours."]}}